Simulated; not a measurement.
{"formula": "Bi2NiPdO6", "space_group": "P2_1/c", "property": "band gap and magnetic moments under pressure", "method": {"name": "r²SCAN+U (U = 2.4 eV on Ni), from cells of slightly less and more volume with the shape and atoms relaxed, at 0 K", "program": "dft", "known_error": "In our tests of r²SCAN on nine mostly stiff crystals without moments, the gap's dE/d ln V was on average 1.0 eV from the measured one and its dE/dP 7 meV per GPa, though a soft crystal's error per GPa can be many times that, and those tests say nothing of a magnet's slopes."}, "notes": ["The slopes leave out spin–orbit coupling, which can change them.", "The remaining notes are on the crystal's structure and ground state.", "In our tests on oxides of divalent Mn or Ni, the gap in r²SCAN with a U was mostly too narrow, by up to 1.8 eV.", "r²SCAN+U can choose the wrong magnetic order, or give one to a crystal that really has none."], "caution": "Some of these results are doubtful; see the notes after them.", "values": {"gap_slope_with_pressure_meV_per_GPa": -8.1, "gap_slope_with_log_volume_eV": 0.88, "least_direct_gap_slope_with_log_volume_eV": 1.19, "log_moment_slope_with_log_volume": 0.11, "hydrostatic_bulk_modulus_GPa": 109}, "structure": {"cell": {"a": 5.45, "b": 5.76, "c": 9.446, "beta": 124.27}, "sites": [["Bi", "4e", 0.2419, 0.0644, 0.7338], ["Ni", "2a", 0, 0, 0], ["Pd", "2d", 0.5, 0, 0.5], ["O", "4e", 0.1563, 0.0383, 0.2542], ["O", "4e", 0.2092, 0.6818, 0.0266], ["O", "4e", 0.3554, 0.2175, 0.0616]], "relaxed_in": "r²SCAN+U (U = 2.4 eV on Ni)", "starting_structure": "a calculated one from the Alexandria database"}, "ground_state": {"method": "r²SCAN+U", "program": "dft", "energy_above_hull_meV_per_atom": 25, "band_gap_eV": 0.98, "band_gap_with_spin_orbit_eV": 0.94, "magnetic_order": "antiferromagnetic"}, "notes_on_the_results": {"notes": ["With 2% less and more volume (steps of 0.02 in ln V), and the shape and atoms relaxed, in the same magnetic order, the pressure changes by +2.22 and −2.14 GPa, which is a bulk modulus of 109 GPa. Each 1% of volume changes a by 0.42%, b by 0.23% and c by 0.29%, and the angles too.", "The r²SCAN+U gap changes by −21 meV when squeezed and by +14 meV when stretched, so dE/d ln V is 0.88 eV and dE/dP is −8.1 meV per GPa.", "The least direct gap changes by −28 meV when squeezed and by +20 meV when stretched, so its dE/d ln V is 1.19 eV and its dE/dP is −10.9 meV per GPa.", "The integral of the spin density's size, which is 0.20 μB per atom, changes by −0.25% when squeezed and by +0.20% when stretched, so d ln m/d ln V is 0.11.", "A slope of under 1 eV in the volume is within the method's error, so even its sign is unsure."]}, "run_times": {"this_property": ["r²SCAN+U relaxation in a fixed cell, 9 runs (40 atoms, 80 k-points, spin-polarised): from 2.4 min (4 steps) to 6.6 min (6 steps) on 16 vCPUs, summing to 30 min.", "r²SCAN+U single point with band energies, 3 runs (40 atoms, 80 k-points, spin-polarised): from 58 s (bands at 72 k-points) to 71 s (bands at 36 k-points) on 16 vCPUs, summing to 3.2 min.", "Together these used 8.9 vCPU-hours."]}}